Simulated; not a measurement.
{"formula": "LiRuO4", "space_group": "Cmcm", "property": "optical response and colour of a metal", "method": {"name": "r²SCAN", "program": "dft", "known_error": "In our tests on 21 metals, its reflectance near 633 nm missed the measured one by 4 percentage points in the median, but by 19 to 28 in copper, TiN and AuAl₂, and in an earlier test by 38 in VN."}, "notes": ["The spectrum is that of independent particles, without local fields or spin–orbit coupling. The free electrons' damping isn't calculated, but taken as 0.1 eV. The transitions between bands are smeared by 0.1 eV, and their lifetimes, which would smooth peaks and dips, are left out.", "A reflectance is a flat surface's at normal incidence, and the colour is that of its mirror reflection in daylight. They and ε are means over polarisations. The film is free-standing and has that mean ε, and the sunlight is AM1.5G. The sphere is far smaller than the wavelength, and a value for a range is a mean over photon energy.", "These are the figures of the magnetic order that is given, and can change much with that order. The plasma energy and colour can be far off if the moments are false.", "The lowest plasmon is taken as the first energy at which ε₁ rises through zero with an ε₂ under 2, or under 5 if that zero is sharp. The strongest peak of energy loss can lie far higher.", "The remaining notes are on the crystal's structure and ground state.", "Without a U, r²SCAN can turn an insulating oxide or halide with moments into a metal.", "r²SCAN can give a metal moments that are too large, or that the real one lacks, and can choose the wrong order."], "caution": "The crystal's structure or ground state is in some doubt; see the notes after the results.", "values": {"unscreened_plasma_energy_of_free_electrons_eV": 1.12, "least_unscreened_plasma_energy_over_polarisations_eV": 0.88, "polarisation_of_plasmon_and_onset": "along c", "lowest_plasmon_eV": 0.73, "interband_onset_eV": null, "width_of_clear_window_above_plasmon_eV": 1.99, "reflectance_percent": {"450 nm": 25, "550 nm": 20, "633 nm": 19, "650 nm": 18}, "permittivity_at_633_nm": {"ε1": 6.4, "ε2": 0.14}, "interband_ε2": {"0.5 eV": 0.91, "0.75 eV": 0.03, "1 eV": 0.0, "1.25 eV": 0.0, "1.5 eV": 0.0, "2 eV": 0.24, "3 eV": 4.6, "5 eV": 2.7}, "colour_CIELAB": {"L*": 52, "a*": 2, "b*": -9, "C*": 9}, "sunlight_absorbed_by_an_opaque_piece_percent": 81, "daylight_through_a_10_nm_film_percent": 85, "width_of_hyperbolic_range_eV": 0.01, "absorption_of_a_small_sphere_in_water_um2_per_um3": {"400 to 700 nm": 2.4, "700 to 1350 nm": 0.15}, "mean_interband_ε2_from_800_to_2500_nm": 0.06}, "structure": {"cell": {"a": 5.68, "b": 8.475, "c": 6.34}, "sites": [["Li", "4a", 0, 0, 0], ["Ru", "4c", 0, 0.3577, 0.25], ["O", "8f", 0, 0.2436, 0.0275], ["O", "8g", 0.2481, 0.4777, 0.25]], "relaxed_in": "r²SCAN", "starting_structure": "a calculated one from the Alexandria database"}, "ground_state": {"method": "r²SCAN", "program": "dft", "energy_above_hull_meV_per_atom": 73, "magnetic_order": "ferromagnetic"}, "notes_on_the_results": {"notes": ["The free electrons' plasma energy is 1.12 eV (0.9 along a, 0.9 along b and 1.5 along c). The plasmon is given for light polarised along c, where the crystal conducts best. With the transitions between bands, the lowest plasmon lies at 0.73 eV, where that polarisation's ε₁ rises through zero and ε₂, with the free electrons' part, is 0.54. By axis, the lowest plasmons are: 0.66 eV along a, 0.66 eV along b and 0.73 eV along c.", "Up to 8 eV, the mean ε₂ of the transitions between bands has local peaks of 8.4 at 3.5 eV, 8.5 at 5.5 eV and 7.3 at 7.3 eV. For light polarised along c, the ε₂ of the transitions between bands is already over 1 at 0.3 eV, the lowest energy that is looked at, so no onset is given. But it falls under 1 higher up. Counting only energies below 5 eV, it stays there longest from 0.35 eV, and that stretch ends at 2.72 eV. It stays under 1 from the plasmon up to 2.72 eV, which is a clear window of 1.99 eV.", "Between 0.5 and 5 eV, a small sphere of it in water absorbs with its most prominent peak at 0.55 eV, where its cross-section for each volume is 41 μm² per μm³ and ε is −3.0 + 0.85i for the polarisation that absorbs most. The sphere's plasmon needs ε₁ near −3.5 and a small ε₂.", "From 5.59 eV to 5.94 eV, ε₁ is negative for one polarisation and positive for another, and that is the widest of several such stretches. But to count as hyperbolic it has to be larger in size than ε₂ in both, and no such range is 0.05 eV wide. Within that stretch it comes nearest at 5.80 eV, where ε is 0.14 + 4.0i along a, −0.93 + 5.6i along b and 1.7 + 8.1i along c.", "The remaining notes are on the crystal's structure and ground state.", "Learned potentials relaxed some other structures of this formula and put them higher, and DFT didn't calculate them, so one may still be lower.", "The ground state leaves out spin–orbit coupling, which is strong on Ru, and can change or remove the moments, and with them the order and any gap."]}, "run_times": {"this_property": ["r²SCAN single point with independent-particle optics (12 atoms, 576 k-points, 288-point k-mesh for the optics, 105 bands, k·p interpolation between the k-points, spin-polarised): 63 s on 16 vCPUs (Intel Xeon)."]}}